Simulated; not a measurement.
{"material": "amorphous Sb₂₃Se₃₉Te₃₈", "nominal_atomic_percent": {"Sb": 23.0, "Se": 39.0, "Te": 38.0}, "how_its_cells_were_made": "A learned potential (a NEP) cooled 6 melts of about 100 atoms (starting temperature 1200 K) at 0.7 K/ps, under 0.3 GPa, and another, PET-MAD, annealed them. VASP, in r²SCAN+rVV10 without spin, then relaxed each glass's atoms and volume at 0 K. The melts were cooled under a load, which was chosen to bring six trial glasses near their measured densities. So fast a quench leaves more disorder than a real glass has, and the composition may really crystallise or unmix.", "cell": "Number 5 of 6. One cell's values scatter about the glass's.", "atoms_in_the_cell": {"Sb": 22, "Se": 38, "Te": 37}, "structure": {"method": "A learned potential's quench, last relaxed in r²SCAN+rVV10 by our DFT code.", "cubic_cell_side_angstrom": 14.634, "positions_angstrom": {"Sb": [[1.08, 10.22, 4.17], [8.36, 11.19, 5.09], [14.02, 6.22, 8.11], [8.06, 3.89, 6.49], [11.9, 9.91, 4.25], [11.06, 12.52, 10.61], [0.27, 4.61, 4.19], [0.19, 8.49, 0.47], [3.13, 13.41, 5.59], [13.84, 12.03, 7.0], [11.94, 13.33, 1.98], [11.44, 4.58, 13.81], [2.95, 6.26, 1.76], [11.79, 3.73, 6.57], [12.39, 0.7, 13.04], [8.81, 6.94, 4.32], [2.04, 13.98, 9.48], [10.05, 2.82, 10.75], [4.92, 9.86, 5.37], [2.93, 9.72, 13.13], [7.29, 10.81, 12.0], [9.78, 9.36, 9.08]], "Se": [[12.75, 6.07, 5.77], [5.43, 9.73, 10.52], [0.88, 7.01, 3.28], [2.65, 9.26, 1.17], [7.47, 1.89, 14.15], [7.36, 2.16, 10.34], [13.92, 10.58, 2.31], [7.11, 6.37, 6.28], [12.34, 7.03, 13.56], [1.86, 6.86, 13.41], [11.77, 6.81, 9.55], [12.64, 3.35, 11.87], [1.88, 1.76, 11.46], [9.7, 4.42, 4.45], [13.54, 14.46, 10.92], [13.52, 0.3, 7.04], [12.6, 12.73, 14.11], [9.81, 9.08, 6.0], [13.79, 3.68, 8.35], [4.6, 14.18, 9.88], [8.78, 11.77, 9.4], [3.05, 0.85, 3.94], [2.36, 3.64, 2.54], [4.1, 11.77, 3.78], [0.34, 10.28, 13.18], [2.06, 6.75, 6.42], [11.81, 12.29, 5.39], [10.03, 4.73, 8.2], [10.23, 11.22, 2.46], [6.9, 9.5, 3.68], [3.65, 12.26, 13.13], [0.63, 12.82, 4.84], [12.35, 10.54, 9.36], [9.16, 4.51, 12.56], [14.15, 9.41, 6.1], [9.89, 0.49, 12.19], [6.42, 11.28, 6.92], [10.32, 0.57, 1.23]], "Te": [[1.68, 2.86, 0.14], [3.16, 7.17, 8.73], [3.75, 14.6, 1.64], [5.18, 1.1, 7.26], [14.4, 0.79, 1.69], [11.33, 0.58, 8.37], [2.22, 4.24, 10.42], [5.92, 7.01, 14.28], [1.61, 9.19, 9.68], [9.51, 8.72, 1.04], [9.13, 8.69, 11.88], [11.33, 7.12, 2.37], [8.98, 0.85, 6.87], [6.22, 14.34, 13.73], [13.17, 1.69, 4.35], [5.86, 3.08, 1.09], [9.55, 0.67, 3.72], [6.25, 9.75, 14.58], [4.48, 1.64, 11.54], [7.64, 12.72, 0.93], [7.06, 13.84, 3.35], [0.31, 5.6, 11.87], [2.5, 1.77, 7.16], [10.79, 10.96, 13.1], [1.39, 13.28, 12.18], [6.21, 3.94, 8.98], [12.91, 8.37, 11.22], [4.99, 6.4, 3.72], [12.82, 3.78, 2.46], [7.46, 6.21, 10.29], [3.77, 4.73, 5.61], [5.9, 2.57, 4.89], [6.77, 8.46, 8.73], [4.09, 4.0, 13.78], [1.4, 13.23, 1.2], [2.62, 11.36, 8.13], [8.23, 6.2, 1.05]]}}, "density": {"method": "The volume that VASP's r²SCAN+rVV10 gave after the learned potential's quench.", "known_error": "It was about 4% under the measured density in 32 chalcogenide glasses and films.", "g_per_cm3": 5.51}, "thermal_conductivity": {"method": "Calculated by the harmonic theory of Allen and Feldman, in r²SCAN+rVV10 without spin, by our plane-wave PAW DFT code. That relaxed the cell's atoms again at its volume, to 0.003 eV/Å, and found its force constants by perturbation theory, at 300 eV and Γ. They were interpolated to 4×4×4 wavevectors. The long-ranged forces of the Born charges are left out in this cell, where the filled and empty levels at that k-point, which may be a defect's, lie within 0.5 eV, and the levels there are smeared by 0.05 eV. A mode's diffusivity sums its couplings to the others by the heat flux, and we gave that sum's delta function a Gaussian's standard deviation of 0.31 meV, which is four spacings of the lower half of the modes. The modes have Bose–Einstein statistics, and the structure is frozen at every temperature. Anharmonicity, the long free paths of sound waves, any electrons' heat and a film's interfaces are left out.", "known_error": "It usually reads low, and it failed its check on changes. For about 35 chalcogenide glasses and films at room temperature, it gave a median of about 0.75 of the measured value, and 0.6 to 1.15 for eight in ten. Most bulk selenides read about 0.7, as did Ge₂Sb₂Te₅, the best-measured film, while one laboratory's films and two Te-rich glasses mostly read high. It followed the changes among bulk Ge–Ga–Se glasses, but among like tellurides it did worse than assuming none. Other temperatures are unchecked, and many such glasses soften or crystallise below 600 K.", "cautions": ["Some of these results are doubtful; see the notes after them."], "at_300_k_w_per_m_k": 0.16, "along_x_y_and_z_at_300_k_w_per_m_k": [0.158, 0.161, 0.161], "by_temperature_w_per_m_k": {"100 K": 0.149, "150 K": 0.155, "200 K": 0.158, "250 K": 0.159, "300 K": 0.16, "400 K": 0.161, "500 K": 0.161, "600 K": 0.161}, "notes_on_the_results": {"cautions": ["In this cell, some interpolated modes away from Γ are imaginary, and are left out."]}}, "run_times": ["r²SCAN+rVV10 relaxation, perturbation theory and Allen–Feldman sums in our DFT code (97 atoms): 1,198 s on 16 vCPUs (AMD EPYC)."]}